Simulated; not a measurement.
{"formula": "Tl2Ag2USe4", "space_group": "C2/m", "property": "Bader charges", "method": {"name": "r²SCAN+rVV10, with Bader's analysis of the density", "program": "our DFT code", "known_error": "In our tests on over 100 crystals, our DFT code's and VASP's mean charges of an element differed by 0.01 e in the median, and by about 0.3 e at most, in perchlorates, where our DFT code's match a calculation with all the electrons."}, "notes": ["Sites are numbered by element in the order of the structure's list, and are given only where an element's atoms differ by 0.05 e or more.", "A Bader charge is not an oxidation state: in a salt it's usually smaller, and in an alloy it also counts how the atoms share the space.", "Our own script averages the atoms' charges, and gives any maximum of the density on a bond between two like atoms of a non-metal or metalloid to those atoms.", "The values leave out spin–orbit coupling.", "The remaining notes are on the crystal's structure and ground state.", "A partly filled 5f shell has several states in r²SCAN, and a calculation can end in one that is up to 0.1 eV per atom above the lowest, with another gap and another ranking of the magnetic orders.", "The ground state's moments on uranium are the spins alone, without the orbital moments that spin–orbit coupling brings. The real moments on uranium, and their order, may be quite different, or they may vanish.", "r²SCAN puts the filled 5f levels of uranium too high and the empty ones too low, so the real gap may be much wider than r²SCAN's.", "With spin–orbit coupling a gap in r²SCAN+rVV10 is usually too narrow, so it needn't be nearer the real one than the gap without.", "r²SCAN+rVV10 can choose the wrong magnetic order, or give one to a crystal that really has none."], "values": {"mean_charges_e": {"Tl": 0.57, "Ag": 0.24, "U": 1.94, "Se": -0.89}, "charges_of_unlike_sites_e": {"Se1": -0.82, "Se2": -0.96}, "mean_basin_volumes_Å3": {"Tl": 28.5, "Ag": 19.4, "U": 20.8, "Se": 29.1}}, "structure": {"cell": {"a": 14.464, "b": 4.274, "c": 9.459, "beta": 127.14}, "sites": [["Tl", "4i", 0.3702, 0, 0.2917], ["Ag", "4i", 0.3076, 0, 0.6277], ["U", "2a", 0, 0, 0], ["Se", "4i", 0.0719, 0, 0.3539], ["Se", "4i", 0.3453, 0, 0.9383]], "relaxed_in": "r²SCAN+rVV10", "starting_structure": "a measured one from the Crystallography Open Database"}, "ground_state": {"method": "r²SCAN+rVV10", "program": "our DFT code", "energy_above_hull_meV_per_atom": 0, "magnetic_order": "ferromagnetic"}, "run_times": {"this_property": ["Our DFT code, r²SCAN+rVV10 single point with Bader charges (9 atoms, 432 k-points, spin-polarised): 8.4 min on 16 vCPUs (AMD EPYC)."]}}